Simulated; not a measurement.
{"material": "Si/Si₀.₄₃₇₅Ge₀.₅₆₂₅ on Si(110)", "family": "junctions of silicon, germanium and tin", "design": {"substrate": "Si", "face": "110", "first": "Si", "second": "Si0.4375Ge0.5625"}, "junction": "Si/Si₀.₄₃₇₅Ge₀.₅₆₂₅ on Si(110)", "substrate": "Si", "face": "110", "method": "VASP. Each layer is strained to the substrate's lattice and relaxed in r²SCAN+rVV10. Its band edges are HSE06's, plus the shift that spin–orbit coupling gives the valence edge in r²SCAN. A superlattice of the two, relaxed in r²SCAN, lines them up. An alloy's conduction edge is the centre of its lowest unfolded valley. Its valence edge comes from the centre of its cell's three top levels, split again by the standard three-band formula, with its parents' calculated splitting under this strain and the cell's own strength of spin–orbit coupling.", "check_against_measurements": {"summary": "Against 19 measured junctions on (001), the barrier for holes missed by 0.10 eV on average, which passed narrowly. Most were measured by only one laboratory each, 17 have pure silicon as one side, and only three differ in tin, by up to 10%. The four barriers for electrons all join silicon to alloys with at most 35% germanium, so those in germanium-rich or tin alloys are unchecked, as are junctions of germanium with its tin alloys, the (110) face and the gaps.", "properties": {"barrier for holes": {"bar": "met", "least_change_taken_as_resolved": "0.2 eV"}, "barrier for electrons": {"bar": "missed, with only four measured junctions against the six needed, though those were 0.05 eV off on average", "least_change_taken_as_resolved": "0.2 eV"}}}, "limits": "The atoms are at rest and the interfaces abrupt. Each layer is taken as coherent and uniform, whether or not it could be grown so. This method's gaps are mostly too small, by up to about 0.3 eV in cubic III–V compounds, 0.5 in cubic II–VI ones and 0.9 in ZnO, so it can close a narrow gap that is really open. Against the centre of the top levels in cells of 256 atoms, in r²SCAN without spin–orbit coupling, an alloy's valence edge was mostly within 0.04 eV, but up to 0.12 too low in alloys of very unlike anions, whose highest, partly localised level lay up to 0.18 above it. The small cell also mixes the valleys, so the conduction edge can lie 0.3 eV above the cell's lowest level, and is then uncertain by about 0.1.", "definition": "A barrier is the step in energy that a carrier meets in passing from the first layer into the second, as the mean of the superlattice's two interfaces. For electrons it is the second layer's conduction edge less the first's, and for holes the first layer's valence edge less the second's.", "barriers_eV": {"HSE06": {"electrons": 0.123, "holes": -0.576}, "HSE06 with spin–orbit coupling": {"electrons": 0.123, "holes": -0.606}}, "alignment_as_calculated": "of type II, with electrons in the first layer and holes in the second, whose edges lie 0.52 eV apart, though its smaller barrier is near enough to zero for the method's error to change the type", "first_layer": {"material": "Si", "cell": "four atoms", "unstrained_a_by_Vegards_law_A": 5.432, "mean_strain_in_plane_percent": 0.0, "strain_along_growth_axis_percent": -0.0, "mean_tensile_stress_in_plane_GPa": 0.0, "mean_bond_lengths_A": {"Si–Si": 2.352}, "band_gap_eV": {"HSE06": 1.138, "HSE06 with spin–orbit coupling": 1.123}, "HSE06_valleys_above_conduction_edge_eV": {"Δ": [-0.0, -0.0, 0.0], "X": [0.15, 0.15, 0.15], "L": [1.1, 1.1, 1.1, 1.1], "Γ": [2.18]}, "r2SCAN_splitting_of_top_two_valence_bands_eV": 0.0, "structure_before_relaxing": {"cell_A": [[3.841, 0.0, 0.0], [0.0, 5.432, 0.0], [0.0, 0.0, 3.841]], "symbols": ["Si", "Si", "Si", "Si"], "positions_A": [[0.0, 0.0, 0.96], [0.0, 1.358, 2.881], [1.92, 2.716, 2.881], [1.92, 4.074, 0.96]]}, "structure_after_relaxing": {"cell_A": [[3.841, 0.0, 0.0], [0.0, 5.432, 0.0], [0.0, 0.0, 3.841]], "symbols": ["Si", "Si", "Si", "Si"], "positions_A": [[0.0, 0.0, 0.96], [0.0, 1.358, 2.881], [1.92, 2.716, 2.881], [1.92, 4.074, 0.96]]}}, "second_layer": {"material": "Si0.4375Ge0.5625", "cell": "one special quasirandom structure of 32 atoms", "unstrained_a_by_Vegards_law_A": 5.555, "mean_strain_in_plane_percent": -2.21, "strain_along_growth_axis_percent": 0.9, "mean_tensile_stress_in_plane_GPa": -4.3, "mean_bond_lengths_A": {"Ge–Ge": 2.412, "Si–Ge": 2.373, "Si–Si": 2.333}, "band_gap_eV": {"HSE06": 0.686, "HSE06 with spin–orbit coupling": 0.64}, "HSE06_valleys_above_conduction_edge_eV": {"Δ": [0.25, 0.25, 0.0], "X": [0.36, 0.37, 0.01], "L": [0.91, 0.91, 0.51, 0.5], "Γ": [1.67]}, "splitting_of_top_two_valence_bands_from_its_parents_under_this_strain_eV": 0.107, "small_cells_own_highest_level_above_the_valence_edge_eV": -0.006, "structure_before_relaxing": {"cell_A": [[7.682, 0.0, 0.0], [0.0, 10.864, 0.0], [0.0, 0.0, 7.962]], "symbols": ["Si", "Ge", "Ge", "Si", "Ge", "Si", "Ge", "Si", "Si", "Si", "Ge", "Si", "Ge", "Si", "Ge", "Ge", "Ge", "Ge", "Si", "Si", "Ge", "Ge", "Si", "Ge", "Ge", "Ge", "Si", "Ge", "Ge", "Si", "Si", "Ge"], "positions_A": [[0.0, 0.0, 0.995], [0.0, 1.358, 2.986], [1.92, 2.716, 2.986], [1.92, 4.074, 0.995], [0.0, 0.0, 4.976], [0.0, 1.358, 6.967], [1.92, 2.716, 6.967], [1.92, 4.074, 4.976], [0.0, 5.432, 0.995], [0.0, 6.79, 2.986], [1.92, 8.148, 2.986], [1.92, 9.506, 0.995], [0.0, 5.432, 4.976], [0.0, 6.79, 6.967], [1.92, 8.148, 6.967], [1.92, 9.506, 4.976], [3.841, 0.0, 0.995], [3.841, 1.358, 2.986], [5.762, 2.716, 2.986], [5.762, 4.074, 0.995], [3.841, 0.0, 4.976], [3.841, 1.358, 6.967], [5.762, 2.716, 6.967], [5.762, 4.074, 4.976], [3.841, 5.432, 0.995], [3.841, 6.79, 2.986], [5.762, 8.148, 2.986], [5.762, 9.506, 0.995], [3.841, 5.432, 4.976], [3.841, 6.79, 6.967], [5.762, 8.148, 6.967], [5.762, 9.506, 4.976]]}, "structure_after_relaxing": {"cell_A": [[7.682, 0.0, 0.0], [0.0, 10.864, 0.0], [0.0, 0.0, 7.927]], "symbols": ["Si", "Ge", "Ge", "Si", "Ge", "Si", "Ge", "Si", "Si", "Si", "Ge", "Si", "Ge", "Si", "Ge", "Ge", "Ge", "Ge", "Si", "Si", "Ge", "Ge", "Si", "Ge", "Ge", "Ge", "Si", "Ge", "Ge", "Si", "Si", "Ge"], "positions_A": [[0.013, 0.011, 0.962], [-0.019, 1.349, 2.938], [1.913, 2.786, 2.967], [1.89, 4.106, 0.984], [-0.017, 0.04, 4.984], [-0.021, 1.352, 6.968], [1.881, 2.757, 6.943], [1.907, 4.084, 4.963], [-0.014, 5.443, 0.99], [-0.023, 6.761, 2.94], [1.88, 8.163, 2.933], [1.89, 9.517, 0.981], [0.012, 5.475, 4.954], [-0.021, 6.761, 6.967], [1.913, 8.133, 6.974], [1.908, 9.488, 4.961], [3.828, -0.014, 0.99], [3.863, 1.38, 2.961], [5.773, 2.751, 2.937], [5.794, 4.053, 0.985], [3.858, 0.011, 4.954], [3.862, 1.38, 6.947], [5.797, 2.728, 6.972], [5.775, 4.023, 4.96], [3.856, 5.416, 0.961], [3.859, 6.787, 2.962], [5.795, 8.132, 2.964], [5.796, 9.46, 0.984], [3.828, 5.444, 4.985], [3.862, 6.787, 6.949], [5.77, 8.107, 6.944], [5.775, 9.43, 4.96]]}}, "superlattice_before_relaxing": {"cell_A": [[7.682, 0.0, 0.0], [0.0, 10.864, 0.0], [0.0, 0.0, 31.217]], "symbols": ["Si", "Si", "Si", "Si", "Si", "Si", "Si", "Si", "Si", "Si", "Si", "Si", "Si", "Si", "Si", "Si", "Si", "Si", "Si", "Si", "Si", "Si", "Si", "Si", "Si", "Si", "Si", "Si", "Si", "Si", "Si", "Si", "Si", "Si", "Si", "Si", "Si", "Si", "Si", "Si", "Si", "Si", "Si", "Si", "Si", "Si", "Si", "Si", "Si", "Si", "Si", "Si", "Si", "Si", "Si", "Si", "Si", "Si", "Si", "Si", "Si", "Si", "Si", "Si", "Si", "Ge", "Ge", "Si", "Ge", "Si", "Ge", "Si", "Si", "Si", "Ge", "Si", "Ge", "Si", "Ge", "Ge", "Ge", "Ge", "Si", "Si", "Ge", "Ge", "Si", "Ge", "Ge", "Ge", "Si", "Ge", "Ge", "Si", "Si", "Ge", "Si", "Ge", "Ge", "Si", "Ge", "Si", "Ge", "Si", "Si", "Si", "Ge", "Si", "Ge", "Si", "Ge", "Ge", "Ge", "Ge", "Si", "Si", "Ge", "Ge", "Si", "Ge", "Ge", "Ge", "Si", "Ge", "Ge", "Si", "Si", "Ge"], "positions_A": [[0.0, 0.0, 0.96], [0.0, 1.358, 2.881], [1.92, 2.716, 2.881], [1.92, 4.074, 0.96], [0.0, 0.0, 4.801], [0.0, 1.358, 6.722], [1.92, 2.716, 6.722], [1.92, 4.074, 4.801], [0.0, 0.0, 8.642], [0.0, 1.358, 10.563], [1.92, 2.716, 10.563], [1.92, 4.074, 8.642], [0.0, 0.0, 12.483], [0.0, 1.358, 14.404], [1.92, 2.716, 14.404], [1.92, 4.074, 12.483], [0.0, 5.432, 0.96], [0.0, 6.79, 2.881], [1.92, 8.148, 2.881], [1.92, 9.506, 0.96], [0.0, 5.432, 4.801], [0.0, 6.79, 6.722], [1.92, 8.148, 6.722], [1.92, 9.506, 4.801], [0.0, 5.432, 8.642], [0.0, 6.79, 10.563], [1.92, 8.148, 10.563], [1.92, 9.506, 8.642], [0.0, 5.432, 12.483], [0.0, 6.79, 14.404], [1.92, 8.148, 14.404], [1.92, 9.506, 12.483], [3.841, 0.0, 0.96], [3.841, 1.358, 2.881], [5.762, 2.716, 2.881], [5.762, 4.074, 0.96], [3.841, 0.0, 4.801], [3.841, 1.358, 6.722], [5.762, 2.716, 6.722], [5.762, 4.074, 4.801], [3.841, 0.0, 8.642], [3.841, 1.358, 10.563], [5.762, 2.716, 10.563], [5.762, 4.074, 8.642], [3.841, 0.0, 12.483], [3.841, 1.358, 14.404], [5.762, 2.716, 14.404], [5.762, 4.074, 12.483], [3.841, 5.432, 0.96], [3.841, 6.79, 2.881], [5.762, 8.148, 2.881], [5.762, 9.506, 0.96], [3.841, 5.432, 4.801], [3.841, 6.79, 6.722], [5.762, 8.148, 6.722], [5.762, 9.506, 4.801], [3.841, 5.432, 8.642], [3.841, 6.79, 10.563], [5.762, 8.148, 10.563], [5.762, 9.506, 8.642], [3.841, 5.432, 12.483], [3.841, 6.79, 14.404], [5.762, 8.148, 14.404], [5.762, 9.506, 12.483], [0.013, 0.011, 16.326], [7.663, 1.349, 18.302], [1.913, 2.786, 18.331], [1.89, 4.106, 16.348], [7.665, 0.04, 20.348], [7.661, 1.352, 22.332], [1.881, 2.757, 22.307], [1.907, 4.084, 20.327], [7.668, 5.443, 16.354], [7.659, 6.761, 18.304], [1.88, 8.163, 18.297], [1.89, 9.517, 16.345], [0.012, 5.475, 20.318], [7.661, 6.761, 22.331], [1.913, 8.133, 22.338], [1.908, 9.488, 20.325], [3.828, 10.85, 16.354], [3.863, 1.38, 18.325], [5.773, 2.751, 18.301], [5.794, 4.053, 16.349], [3.858, 0.011, 20.318], [3.862, 1.38, 22.311], [5.797, 2.728, 22.336], [5.775, 4.023, 20.324], [3.856, 5.416, 16.325], [3.859, 6.787, 18.326], [5.795, 8.132, 18.328], [5.796, 9.46, 16.348], [3.828, 5.444, 20.349], [3.862, 6.787, 22.313], [5.77, 8.107, 22.308], [5.775, 9.43, 20.324], [0.013, 0.011, 24.252], [7.663, 1.349, 26.229], [1.913, 2.786, 26.258], [1.89, 4.106, 24.274], [7.665, 0.04, 28.274], [7.661, 1.352, 30.259], [1.881, 2.757, 30.233], [1.907, 4.084, 28.253], [7.668, 5.443, 24.28], [7.659, 6.761, 26.231], [1.88, 8.163, 26.224], [1.89, 9.517, 24.272], [0.012, 5.475, 28.244], [7.661, 6.761, 30.257], [1.913, 8.133, 30.264], [1.908, 9.488, 28.252], [3.828, 10.85, 24.281], [3.863, 1.38, 26.251], [5.773, 2.751, 26.228], [5.794, 4.053, 24.276], [3.858, 0.011, 28.244], [3.862, 1.38, 30.237], [5.797, 2.728, 30.263], [5.775, 4.023, 28.251], [3.856, 5.416, 24.252], [3.859, 6.787, 26.252], [5.795, 8.132, 26.254], [5.796, 9.46, 24.274], [3.828, 5.444, 28.276], [3.862, 6.787, 30.239], [5.77, 8.107, 30.235], [5.775, 9.43, 28.251]]}, "superlattice_after_relaxing": {"cell_A": [[7.682, 0.0, 0.0], [0.0, 10.864, 0.0], [0.0, 0.0, 31.217]], "symbols": ["Si", "Si", "Si", "Si", "Si", "Si", "Si", "Si", "Si", "Si", "Si", "Si", "Si", "Si", "Si", "Si", "Si", "Si", "Si", "Si", "Si", "Si", "Si", "Si", "Si", "Si", "Si", "Si", "Si", "Si", "Si", "Si", "Si", "Si", "Si", "Si", "Si", "Si", "Si", "Si", "Si", "Si", "Si", "Si", "Si", "Si", "Si", "Si", "Si", "Si", "Si", "Si", "Si", "Si", "Si", "Si", "Si", "Si", "Si", "Si", "Si", "Si", "Si", "Si", "Si", "Ge", "Ge", "Si", "Ge", "Si", "Ge", "Si", "Si", "Si", "Ge", "Si", "Ge", "Si", "Ge", "Ge", "Ge", "Ge", "Si", "Si", "Ge", "Ge", "Si", "Ge", "Ge", "Ge", "Si", "Ge", "Ge", "Si", "Si", "Ge", "Si", "Ge", "Ge", "Si", "Ge", "Si", "Ge", "Si", "Si", "Si", "Ge", "Si", "Ge", "Si", "Ge", "Ge", "Ge", "Ge", "Si", "Si", "Ge", "Ge", "Si", "Ge", "Ge", "Ge", "Si", "Ge", "Ge", "Si", "Si", "Ge"], "positions_A": [[-0.006, -0.001, 0.967], [-0.002, 1.361, 2.884], [1.92, 2.715, 2.882], [1.918, 4.099, 0.983], [0.001, 0.002, 4.804], [0.001, 1.361, 6.723], [1.921, 2.718, 6.725], [1.921, 4.074, 4.803], [0.0, 0.002, 8.642], [0.0, 1.361, 10.561], [1.922, 2.715, 10.562], [1.921, 4.077, 8.645], [0.002, 0.0, 12.477], [0.002, 1.356, 14.396], [1.911, 2.723, 14.405], [1.92, 4.075, 12.481], [-0.006, 5.435, 0.97], [-0.002, 6.795, 2.888], [1.919, 8.147, 2.896], [1.917, 9.522, 0.995], [0.001, 5.431, 4.804], [0.001, 6.79, 6.724], [1.921, 8.148, 6.728], [1.921, 9.508, 4.812], [0.0, 5.435, 8.646], [0.0, 6.795, 10.566], [1.922, 8.15, 10.563], [1.921, 9.508, 8.645], [0.003, 5.428, 12.48], [0.001, 6.778, 14.403], [1.912, 8.146, 14.396], [1.92, 9.509, 12.481], [3.846, -0.019, 0.998], [3.843, 1.361, 2.894], [5.762, 2.716, 2.885], [5.766, 4.075, 0.965], [3.841, 0.003, 4.812], [3.842, 1.362, 6.727], [5.762, 2.718, 6.725], [5.762, 4.076, 4.804], [3.842, 0.0, 8.642], [3.842, 1.358, 10.558], [5.761, 2.717, 10.568], [5.763, 4.076, 8.646], [3.84, 0.005, 12.478], [3.84, 1.387, 14.377], [5.772, 2.716, 14.409], [5.764, 4.078, 12.489], [3.848, 5.428, 0.973], [3.843, 6.794, 2.886], [5.763, 8.149, 2.889], [5.764, 9.496, 0.964], [3.841, 5.433, 4.803], [3.842, 6.791, 6.721], [5.763, 8.149, 6.721], [5.762, 9.511, 4.805], [3.842, 5.433, 8.639], [3.842, 6.791, 10.556], [5.761, 8.151, 10.561], [5.762, 9.507, 8.64], [3.839, 5.431, 12.472], [3.84, 6.808, 14.372], [5.77, 8.128, 14.374], [5.763, 9.513, 12.478], [0.02, 0.011, 16.319], [7.665, 1.346, 18.298], [1.913, 2.788, 18.328], [1.892, 4.08, 16.324], [7.663, 0.038, 20.345], [7.66, 1.348, 22.331], [1.88, 2.755, 22.304], [1.905, 4.084, 20.324], [7.674, 5.439, 16.343], [7.662, 6.755, 18.295], [1.881, 8.163, 18.28], [1.893, 9.5, 16.31], [0.011, 5.476, 20.314], [7.66, 6.76, 22.329], [1.913, 8.132, 22.332], [1.907, 9.485, 20.314], [3.823, 10.869, 16.314], [3.862, 1.377, 18.308], [5.773, 2.752, 18.296], [5.79, 4.052, 16.343], [3.859, 0.008, 20.306], [3.862, 1.376, 22.305], [5.797, 2.726, 22.334], [5.775, 4.02, 20.322], [3.849, 5.419, 16.31], [3.858, 6.782, 18.318], [5.795, 8.13, 18.319], [5.793, 9.47, 16.345], [3.828, 5.443, 20.347], [3.862, 6.785, 22.313], [5.769, 8.106, 22.309], [5.775, 9.423, 20.321], [0.012, 0.009, 24.253], [7.663, 1.346, 26.231], [1.911, 2.788, 26.258], [1.888, 4.104, 24.272], [7.662, 0.041, 28.282], [7.658, 1.354, 30.267], [1.891, 2.749, 30.231], [1.907, 4.083, 28.256], [7.667, 5.441, 24.277], [7.658, 6.756, 26.229], [1.877, 8.161, 26.225], [1.888, 9.514, 24.27], [0.009, 5.479, 28.249], [7.659, 6.774, 30.26], [1.922, 8.134, 30.273], [1.908, 9.486, 28.256], [3.826, 10.849, 24.282], [3.863, 1.381, 26.256], [5.774, 2.751, 26.223], [5.794, 4.051, 24.272], [3.86, 0.008, 28.251], [3.863, 1.35, 30.267], [5.786, 2.728, 30.258], [5.773, 4.018, 28.247], [3.855, 5.415, 24.254], [3.859, 6.787, 26.258], [5.797, 8.129, 26.257], [5.795, 9.458, 24.277], [3.831, 5.445, 28.288], [3.865, 6.769, 30.271], [5.761, 8.127, 30.267], [5.774, 9.422, 28.259]]}, "run_times": ["r²SCAN+rVV10 relaxation of a strained layer in VASP, 2 runs (4 to 32 atoms): 40 to 1,487 s each on 16 vCPUs (AMD EPYC, Intel Xeon).", "r²SCAN and HSE06 levels of a strained layer in VASP, 2 runs (4 to 32 atoms): 31 to 2,183 s each on 16 vCPUs (AMD EPYC, Intel Xeon).", "r²SCAN levels of a strained layer, without and with spin–orbit coupling, in VASP, 2 runs (4 to 32 atoms): 21 to 591 s each on 16 vCPUs (AMD EPYC, Intel Xeon).", "r²SCAN relaxation of the superlattice in VASP (128 atoms): 778 s on 60 vCPUs (AMD EPYC)."]}